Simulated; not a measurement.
{"formula": "Mg2PtCu", "space_group": "Fm-3m", "property": "orbital make-up of the electronic states", "method": {"name": "r²SCAN, with Löwdin's projections of the states", "program": "our DFT code", "known_error": "In our tests on 61 crystals, our DFT code and VASP agreed within 0.05 eV on a centre and 1 point on a share nine times in ten, but another choice of orbitals often changes a share by 10 to 60% of itself, and typically moves a centre by 0.1 eV, or by 0.3 for an early metal's d and 0.7 for a metal's p."}, "notes": ["Our DFT code projects the states on free atoms' orbitals, made orthogonal by Löwdin's method, and our own script averages over energy, so counts and shares are approximate.", "A shell's centre is the mean energy of the middle 80% of its filled states, over all its element's atoms, and its marks are the means around their 10% and 90% points. Its count includes its share of the bonds, so a formally empty shell has one too.", "Energies are from the Fermi level, and states are counted down to −12 eV. A shell may have gaps between its marks, so its centre is a mean and needn't be a level. Weight in a distant band can pull a mark far out, and the centre too.", "Densities of states are of both spins, and are converged to about 5%, except beside narrow peaks and in dips. Those at the Fermi level are averaged over about 0.1 eV, so beside a steep edge they take in its tail.", "These states are calculated without spin–orbit coupling, which would split Pt 5d."], "caution": "Some of these results are doubtful; see the notes after them.", "structure": {"cell": {"a": 6.258}, "sites": [["Mg", "8c", 0.25, 0.25, 0.25], ["Pt", "4a", 0, 0, 0], ["Cu", "4b", 0.5, 0.5, 0.5]], "relaxed_in": "r²SCAN", "starting_structure": "a calculated one from the Alexandria database"}, "values": {"filled_shells": {"Pt 5d": {"electrons_per_atom": 9.5, "centre_eV": -3.42, "lower_mark_eV": -4.6, "upper_mark_eV": -2.2}, "Cu 3d": {"electrons_per_atom": 9.9, "centre_eV": -3.04, "lower_mark_eV": -4.0, "upper_mark_eV": -2.4}}, "states_at_the_fermi_level_per_eV_per_atom": 0.3, "mean_states_per_eV_per_atom_in_ranges_from_the_fermi_level": {"−1.5 to 0 eV": 0.3, "−0.3 to 0 eV": 0.31, "0 to 0.3 eV": 0.3, "0 to 1.5 eV": 0.27}, "shares_at_the_fermi_level_percent": {"Pt 5d": 16, "Cu 3d": 5, "the rest": 79}, "states_at_the_fermi_level_per_eV_per_atom_of_its_element": {"Pt 5d": 0.19, "Cu 3d": 0.066}}, "ground_state": {"method": "r²SCAN", "program": "our DFT code", "energy_above_hull_meV_per_atom": 29, "magnetic_order": "none"}, "notes_on_the_results": {"notes": ["Within 1.5 eV of the Fermi level the density of states, per eV and atom and averaged over about 0.1 eV, is highest (0.35) at −1.05 eV. Within 1.5 eV of the Fermi level it is lowest (0.24) at +1.40 eV.", "The rest of the states lies in shells that aren't named, such as most elements' outer s, or in no orbital, as between the atoms. At the Fermi level it is so large that the named shells are a poor description. Most metals' empty p shells aren't projected on, so their neighbours' counts and shares take in part of that weight."]}, "run_times": {"this_property": ["Our DFT code, r²SCAN single point with density of states (4 atoms, 10×10×10 k-mesh, 18×18×18 k-mesh for the density of states): 10 s on 4 vCPUs (AMD EPYC)."]}}